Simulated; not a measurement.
{"formula": "CuMnO2", "space_group": "C2/m", "property": "relaxed structure and ground state", "method": {"name": "revPBE+D3", "program": "dft", "in_general": "The crystal is relaxed with density functional theory in a plane-wave PAW code, using revPBE+D3, with spin. That is revPBE, a GGA functional, with the D3(BJ) correction for dispersion forces. DFT starts from a learned potential's guess (PET-MAD or PET-OMat) where that lies near the starting structure, and from the starting structure too where the guess goes far. A few collinear magnetic orders are tried wherever a moment survives, and the relaxation keeps the starting symmetry unless such an order lowers it. All this is at 0 K, for perfectly ordered crystals, without zero-point energy, spin–orbit coupling or a Hubbard U."}, "values": {"volume_Å3_per_atom": 11.44, "density_g_per_cm3": 5.46, "formation_energy_eV_per_atom": -1.075, "band_gap_eV": 0.54, "least_direct_gap_eV": 0.76, "magnetic_order": "antiferromagnetic", "net_spin_moment_μB_per_formula_unit": 0.0, "largest_atomic_spin_moment_μB": 3.12}, "structure": {"cell": {"a": 5.54, "b": 2.863, "c": 5.922, "beta": 102.95}, "sites": [["Cu", "2a", 0, 0, 0], ["Mn", "2d", 0, 0.5, 0.5], ["O", "4i", 0.0945, 0, 0.3188]], "relaxed_in": "revPBE+D3", "starting_structure": "a calculated one from the Materials Project", "before_relaxation": {"space_group": "C2/m", "cell": {"a": 5.575, "b": 2.893, "c": 5.875, "beta": 103.97}, "sites": [["Cu", "2a", 0, 0, 0], ["Mn", "2d", 0, 0.5, 0.5], ["O", "4i", 0.095, 0, 0.32]]}}, "notes_on_the_results": {"notes": ["Relaxed CuMnO₂: space group C2/m, 4 atoms in the primitive cell, 11.44 Å³ per atom, 5.46 g/cm³", "Neighbours: Cu has 2 O at 1.84 Å (180° apart) and 2 Cu at 2.86 Å. Mn has 6 O (4 at 1.93 and 2 at 2.26 Å) [MnO₆ octahedron, uneven bonds, angles 84 to 96°]. O has 1 Cu at 1.84 Å and 3 Mn (2 at 1.93 and 1 at 2.26 Å). The shortest Mn–Mn distance is 2.86 Å and Cu–Mn 3.29 Å.", "Formation energy: −1.075 eV per atom, from fcc Cu (space group Fm-3m), antiferromagnetic γ-Mn (space group I4/mmm, not its usual form) and O₂ molecules.", "Magnetism: antiferromagnetic, with no net moment. Spins are opposed in all of the Mn–Mn pairs at 2.86 Å and in half at 3.12 Å. The spins form alternating (110) layers, 2.5 Å apart. The moments within atomic spheres, whose radii are about 0.4 of each atom's shortest bond and so grow with it, are Mn ±3.12, O ±0.04 μB.", "This is the lowest state found from 11 collinear starts. On the structure relaxed from parallel spins, rougher runs with fewer k-points give the states these energies in meV per Mn, by the share of Mn–Mn pairs that are opposed: this order (all at 2.89 Å, half at 3.14 Å, all at 5.57 Å and none at 5.90 Å), −79; all at 2.89 Å, half at 3.14 Å, all at 5.57 Å and all at 5.90 Å, −79; all at 2.89 Å, half at 3.14 Å, none at 5.57 Å and none at 5.90 Å, −75; none at 2.89 Å, all at 3.14 Å, none at 5.57 Å and none at 5.90 Å, −26; parallel, 0. With each relaxed and with the full k-points, this state lies 86 meV per Mn below parallel spins. The list leaves out further states, from −24 up. In the list, the state at 0 is a metal.", "This order strains the crystal by up to 0.6%, which is averaged out in the structure above.", "Band gap (revPBE+D3): 0.54 eV, indirect. The least direct gap is 0.76 eV. That is in the zone of the magnetic cell, which is twice as large as the crystal's primitive cell and folds its bands."]}, "run_times": {"this_calculation": ["revPBE+D3 single point, 14 runs (spin-polarised): from 6 s (4 atoms, 384 k-points, light settings) to 13 s (16 atoms, 120 k-points, light settings) on 4 vCPUs (AMD EPYC), summing to 2.0 min.", "revPBE+D3 single point, 3 runs (spin-polarised): from 8 s (16 atoms, 120 k-points, light settings) to 11 s (8 atoms, 480 k-points) on 16 vCPUs, summing to 30 s.", "revPBE+D3 relaxation, 4 runs (spin-polarised): from 7 s (4 atoms, 768 k-points, 6 steps) to 29 s (4 atoms, 4,608 k-points, 4 steps) on 16 vCPUs, summing to 59 s.", "revPBE+D3 single point with band energies, 3 runs (8 atoms, 480 k-points, spin-polarised): from 9 s (bands at 52 k-points) to 22 s (bands at 731 k-points) on 16 vCPUs, summing to 44 s.", "s-dftd3, D3 dispersion energies at several volumes (4 atoms): 2 s on 4 vCPUs (Intel Xeon).", "Together these used 44 vCPU-minutes."]}}